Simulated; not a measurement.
{"formula": "Ga4Sb3As", "space_group": "P-43m", "property": "piezoelectric response", "method": {"name": "r²SCAN+rVV10, from the Berry phases and stresses of strained cells, the Born charges and the vibrations at Γ, at 0 K, with the response to a field in r²SCAN", "program": "dft", "known_error": "In our tests of r²SCAN on three crystals like wurtzite, d₃₃ was 2 to 20% from the measured one, and a soft crystal's coefficients, or those whose electrons' and atoms' parts largely cancel, can be much further off."}, "notes": ["The coefficients are the independent ones of one domain, in Voigt's notation, with x along a and y in the plane of a and b. e is for a held strain, and d for a free crystal.", "The remaining notes are on the crystal's structure and ground state.", "With spin–orbit coupling a gap in r²SCAN+rVV10 is usually too narrow, so it needn't be nearer the real one than the gap without."], "caution": "Some of these results are doubtful; see the notes after them.", "structure": {"cell": {"a": 5.993}, "sites": [["Ga", "4e", 0.241, 0.241, 0.241], ["Sb", "3c", 0, 0.5, 0.5], ["As", "1a", 0, 0, 0]], "relaxed_in": "r²SCAN+rVV10", "starting_structure": "an ordered model of a disordered alloy, made by putting other elements into a structure from the Materials Project or the Crystallography Open Database and relaxing it with the learned potential PET-OMat"}, "values": {"largest_longitudinal_e_C_per_m2": 0.3, "largest_longitudinal_d_pC_per_N": 3.2, "largest_shear_d_pC_per_N": 5.5, "size_of_hydrostatic_d_pC_per_N": 0.0, "largest_longitudinal_g_mV_m_per_N": 21.6, "largest_thickness_coupling_k2_percent": 0.5, "largest_shear_thickness_coupling_k2_percent": 1.0, "largest_clamped_film_e31f_C_per_m2": 0.26, "largest_harvesting_figure_GPa": 0.5, "e_C_per_m2": {"e14": 0.26}, "d_pC_per_N": {"d14": 5.5}, "elastic_constants_GPa": {"C11": 94.6, "C12": 42.1, "C44": 46.9}}, "ground_state": {"method": "r²SCAN+rVV10", "program": "dft", "energy_above_hull_meV_per_atom": 24, "magnetic_order": "none"}, "notes_on_the_results": {"notes": ["The longitudinal e is largest in size along [111], at +0.30 C/m². Of that, +0.81 comes from the electrons with the atoms held, and −0.51 from the atoms' shifts, to which the vibration at 237 cm⁻¹ (55% Ga, 31% As and 15% Sb, by kinetic energy) gives −0.48.", "A plate's most nearly longitudinal thickness vibration has a coupling k² of up to 0.5%, with the plate's normal along [111]. Along it, the static permittivity with the cell held is 16.4, and the stiffness against stretching is 122 GPa. A shear thickness vibration's k² is up to 1.0%, with the normal along [110]. Its motion is along (x, y, z) = (0.00, 0.00, 1.00), with an e of 0.26 C/m² in size and a stiffness at zero field of 46.9 GPa. The static permittivity along that normal is 16.4.", "In a film that its substrate holds in the plane, the transverse coefficient e₃₁,f, which is the charge on its faces for a stretch in the plane, is up to 0.26 C/m² in size, with the film's normal along [001]. With that normal, e₃₁,f is −0.26 C/m² for a stretch along (x, y, z) = (0.71, −0.71, 0.00), against +0.26 for one across that. Of the −0.26, −0.70 comes from the electrons with the atoms held, and +0.44 from the atoms' shifts, to which the vibration at 237 cm⁻¹ (55% Ga, 31% As and 15% Sb, by kinetic energy) gives +0.42. The harvesting figure e₃₁,f²/ε is up to 0.5 GPa, with the normal along [001], where the film's relative permittivity is 16.4.", "In size, the largest longitudinal d is 3.2 pC/N, along [111]. The largest voltage coefficient g of a plate with electrodes on its faces, which is d over the free crystal's permittivity, both along its normal, is 21.6 mV m/N, along [111]. The largest shear coefficient of any cut is 5.5 pC/N in size, with the field along [001], and the shear in the plane normal to the field. The crystal isn't polar, so an equal pressure on all sides gives no polarisation.", "The electrons' and the atoms' parts largely cancel, so e and the figures that follow from it are rough.", "Spin–orbit coupling closes the gap in r²SCAN+rVV10, so these values, which leave it out, may be far off.", "The remaining notes are on the crystal's structure and ground state.", "In r²SCAN+rVV10, a gap as narrow as this crystal's is often half the real one, or less."]}, "run_times": {"this_property": ["r²SCAN+rVV10 finite-difference Γ-point phonons with their ground state (8 atoms, 256 k-points): 36 s on 16 vCPUs (AMD EPYC).", "r²SCAN DFPT permittivity and Born charges with their ground state (8 atoms, 256 k-points, 256-point k-mesh for the density and further k-points of its own for the field's response): 31 s on 16 vCPUs (AMD EPYC).", "r²SCAN+rVV10 single point with Berry-phase polarisation (8 atoms, 8×8×8 k-mesh): 47 s on 4 vCPUs (AMD EPYC).", "r²SCAN+rVV10 single point with Berry-phase polarisation, 2 runs (8 atoms, 8×8×8 k-mesh): 40 to 49 s each on 16 vCPUs (AMD EPYC).", "Together these used 45 vCPU-minutes."]}}